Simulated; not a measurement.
{"formula": "GaAlSb2", "space_group": "P-4m2", "property": "a dopant's or impurity's charge states, levels and formation energy", "of": {"defect": "Te on Sb's site"}, "series": ["Guests on Sb's site in GaAlSb2 (P-4m2)", "Te on Sb's site in different crystals"], "results": {"r²SCAN+rVV10": {"method": {"name": "r²SCAN+rVV10 supercell at one k-point, searched from several starting structures in PBEsol, corrected for its size, and set against HSE06's band edges, with the energies of the states that are stable or nearly so from a larger supercell of 96 atoms at four k-points", "program": "VASP 6.6.1 for the supercells and the alignment of the band edges, and our DFT code for the host's permittivities, gap in HSE06 and competing phases, with our own scripts for the search, the relaxations and the size correction", "known_error": "As it's run here, 16 levels of single donors were 0.12 eV from measured ones on average, or 39% of their mean depth. It gave no value for 4 more, which may be the harder ones. The tests of the method as it's run here weren't blind: the calculation, and our rules for which values count, were refined after results on those cases had been seen, though nothing was fitted to them. With earlier builds and no larger supercell, a blind test missed our pass mark on 20 donors, whose depths were 0.15 eV from measured ones on average (75% of the mean depth). Formation energies were checked only for 8 interstitial 3d metals in Si, and were 0.43 eV (16%) from measured ones on average, and mostly too low.", "formation_energies": "They are VASP's, all lowered by 0.01 eV, which is our DFT code's difference from it on single points at a charge of +1, each with its own elements. That is because VASP's PAW files here are lighter."}, "values": {"host_band_gap_in_HSE06_eV": 1.09, "stable_charges": [1, 0], "transition_levels": [{"charges": "+1/0", "rests_on": "a hydrogen-like model with r²SCAN's band mass", "above_valence_band_eV": 1.08, "below_conduction_band_eV": 0.01, "kind": "shallow donor"}], "formation_energy_with_fermi_level_at_valence_band_top_eV": {"+1": -0.23, "0": 0.86}, "formation_energy_with_fermi_level_in_mid_gap_eV": 0.32, "growth_for_these_energies": {"favours_the_defect": "most", "chemical_potentials_from_elements_at_0_K_eV": {"Te": -0.84, "Sb": -0.41}, "in_equilibrium_with": ["elemental Ga", "solid GaSb from the Materials Project", "solid AlSb from the Materials Project", "solid Al₇Te₁₀ from the Materials Project"]}}, "bader_charges": {"method": "Bader's partition of r²SCAN+rVV10's density in our DFT code, on VASP's structures and spins, in units of e. They are usually much smaller than formal charges.", "by_the_cell's_charge": {"+1": {"guest": -1.03, "atom_that_it_replaces": -1.12, "nearest_neighbours": [{"element": "Ga", "count": 2, "mean_charge": 0.46, "in_the_perfect_crystal": 0.4}, {"element": "Al", "count": 2, "mean_charge": 1.86, "in_the_perfect_crystal": 1.84}]}}}, "second_code": {"method": "Our DFT code repeated the stable states in r²SCAN+rVV10 as single points on VASP's structures and spins, with its own PAW files and its own energies of the elements. It then searched each for a lower electronic state, with the spin free and the atoms held. The structures, the band edges, any change in a larger supercell and any hydrogen-like estimate are taken from the first calculation, so those aren't checked.", "formation_energy_from_the_elements_in_mid_gap": {"VASP_eV": -0.09, "dft_eV": -0.1}, "search_by_charge": {"+1": "It found no state more than 0.05 eV lower."}}}, "HSE06": {"method": {"name": "HSE06 supercell at one k-point, with the atoms relaxed from where r²SCAN+rVV10 left them after a search in PBEsol, and corrected for its size, with r²SCAN+rVV10's changes of energy in a larger supercell of 96 atoms at four k-points", "program": "Our DFT code, after the semilocal runs in VASP 6.6.1, with our own scripts for the search, the relaxations and the size correction", "known_error": "As it's run here, 19 levels of single donors were 0.10 eV from measured ones on average, or 32% of their mean depth. It gave no value for 1 more, which may be the harder ones. The tests of the method as it's run here weren't blind: the calculation, and our rules for which values count, were refined after results on those cases had been seen, though nothing was fitted to them. With an earlier build of VASP, no larger supercell and the atoms held, a blind test missed our pass mark on 20 donors, whose depths were 0.13 eV from measured ones on average (59% of the mean depth)."}, "values": {"host_band_gap_eV": 1.09, "stable_charges": [1, 0], "transition_levels": [{"charges": "+1/0", "rests_on": "a hydrogen-like model with r²SCAN's band mass", "above_valence_band_eV": 1.08, "below_conduction_band_eV": 0.01, "kind": "shallow donor"}]}}, "DD-RSH-CAM": {"method": {"name": "DD-RSH-CAM supercell at one k-point, with the atoms relaxed from where r²SCAN+rVV10 left them after a search in PBEsol, and corrected for its size, with r²SCAN+rVV10's changes of energy in a larger supercell of 96 atoms at four k-points", "program": "Our DFT code, after the semilocal runs in VASP 6.6.1, with our own scripts for the search, the relaxations and the size correction", "known_error": "As it's run here, 20 levels of single donors were 0.15 eV from measured ones on average, or 50% of their mean depth, and mostly too deep. The tests of the method as it's run here weren't blind: the calculation, and our rules for which values count, were refined after results on those cases had been seen, though nothing was fitted to them. With an earlier build of VASP, no larger supercell and the atoms held, a blind test missed our pass mark on 17 donors, whose depths were 0.19 eV from measured ones on average (79% of the mean depth)."}, "values": {"host_band_gap_eV": 1.16, "stable_charges": [1, 0], "transition_levels": [{"charges": "+1/0", "rests_on": "a hydrogen-like model with r²SCAN's band mass", "above_valence_band_eV": 1.15, "below_conduction_band_eV": 0.01, "kind": "shallow donor"}]}}}, "agreement": "The functionals r²SCAN+rVV10, HSE06 and DD-RSH-CAM agree that this defect can turn positive (a donor level), and that it is stable at a charge of +1 and 0. A level counts here however deep it is, and needn't dope the crystal. The one level that can be compared is (+1/0): r²SCAN+rVV10, HSE06 and DD-RSH-CAM make it shallow by the same hydrogen-like model, and differ by under 1% of the gap. These results aren't independent: the hybrids start from r²SCAN+rVV10's structures and spins, or from each other's, and try no other charge, and r²SCAN+rVV10 takes HSE06's band edges.", "formation_energy_from_the_elements_in_mid_gap": {"about": "The guest comes from its element at 0 K, and any atom that it replaces returns to its own, so no compound limits their chemical potentials. The Fermi level is in the middle of HSE06's gap, and each method has its own lowest charge there. The elements have r²SCAN's structures and magnetic orders in each method, but for weak moments and moves worth under 0.05 eV, and any change that r²SCAN found in a larger supercell is added in each. Unless it's noted otherwise, the r²SCAN and rev-vdW-DF2 values are VASP's, shifted by our DFT code's difference from it on single points in r²SCAN. The HSE06 value comes from the same code and supercells as its levels, with no dispersion forces. The rev-vdW-DF2 value comes from single points in VASP on r²SCAN's structures and spins, at each charge within 0.5 eV of the lowest in r²SCAN. HSE06's and rev-vdW-DF2's formation energies haven't been checked against measurements.", "r²SCAN+rVV10": {"program": "VASP, shifted towards our DFT code", "charge": 1, "energy_eV": -0.1}, "HSE06": {"program": "our DFT code", "charge": 1, "energy_eV": -0.08, "by_charge_with_fermi_level_at_valence_band_top_eV": {"+1": -0.63}}, "rev-vdW-DF2": {"program": "VASP, shifted towards our DFT code", "charge": 1, "energy_eV": -0.1}, "agreement": {"on_the_sign": "too near zero to tell", "spread_eV": 0.02}}, "explaining_quantities": {"about": "These are for the first supercell, and the charges that came out stable, except those whose energy is only an estimate. Each functional relaxes from the last one's structure, and stops once it's predicted to gain under 8 meV more (16 in r²SCAN, after its first step), so distances may be a few hundredths of an Å off its own minimum, or still the last one's. One k-point can split bonds that should be equal, by as much as 6% for a soft centre in a narrow gap, and so a splitting of that size doesn't show a real distortion. A guest's move off its site may be false too. Orbitals are Kohn–Sham ones at the supercell's one k-point, which misses the band edges, and count from that functional's own valence-band top with no correction for the cell's charge, so they aren't transition levels. The nearest atoms needn't all be bonded.", "host_band_edges_on_r²SCAN+rVV10's_structure_with_the_mean_potentials_aligned": {"r²SCAN+rVV10": {"valence_band_top_eV": 0.0, "conduction_band_bottom_eV": 0.73}, "HSE06": {"valence_band_top_eV": -0.23, "conduction_band_bottom_eV": 0.86}}, "host_static_permittivity_in_r²SCAN_principal_values": [13.6, 13.6, 13.6], "r²SCAN+rVV10": {"moments_and_shares": "within VASP's atomic spheres", "nearest_atoms_of_the_replaced_atom_Å": {"Ga": [2.65, 2.65], "Al": [2.66, 2.66]}, "by_charge": {"+1": {"no_atom_moved_in_this_functional": true, "nearest_atoms_Å": {"Al": [2.72, 2.72], "Ga": [2.77, 2.77]}, "guest_off_its_site_Å": 0.02, "largest_move_of_a_host_atom_Å": 0.14, "the_cell's_moment_μB": 0, "highest_filled_orbital": {"eV": -0.24, "percent_on_the_guest": 2}, "lowest_empty_orbital": {"eV": 1.33, "percent_on_the_guest": 8}}}}, "HSE06": {"moments_and_shares": "Hirshfeld's and Voronoi's, in our DFT code", "nearest_atoms_of_the_replaced_atom_Å": {"Ga": [2.65, 2.65], "Al": [2.66, 2.66]}, "by_charge": {"+1": {"no_atom_moved_in_this_functional": true, "nearest_atoms_Å": {"Al": [2.72, 2.72], "Ga": [2.77, 2.78]}, "guest_off_its_site_Å": 0.02, "largest_move_of_a_host_atom_Å": 0.14, "the_cell's_moment_μB": 0, "highest_filled_orbital": {"eV": -0.28, "percent_on_the_guest": 2}, "lowest_empty_orbital": {"eV": 1.72, "percent_on_the_guest": 6}}}}, "DD-RSH-CAM": {"moments_and_shares": "Hirshfeld's and Voronoi's, in our DFT code", "nearest_atoms_of_the_replaced_atom_Å": {"Al": [2.65, 2.65], "Ga": [2.66, 2.66]}, "by_charge": {"+1": {"no_atom_moved_in_this_functional": true, "nearest_atoms_Å": {"Al": [2.72, 2.72], "Ga": [2.78, 2.78]}, "guest_off_its_site_Å": 0.02, "largest_move_of_a_host_atom_Å": 0.14, "the_cell's_moment_μB": 0, "highest_filled_orbital": {"eV": -0.27, "percent_on_the_guest": 2}, "lowest_empty_orbital": {"eV": 1.74, "percent_on_the_guest": 5}}}}}, "structure": {"host": {"relaxed_in": "r²SCAN+rVV10", "relaxed_by": "our DFT code", "cell": {"a": 4.338, "c": 6.129}, "sites": [["Ga", "1a", 0, 0, 0], ["Al", "1c", 0.5, 0.5, 0.5], ["Sb", "2g", 0, 0.5, 0.2487]], "starting_structure": "an ordered model of a disordered alloy, made by putting other elements into a structure from the Materials Project or the Crystallography Open Database and relaxing it with the learned potential PET-OMat"}, "defect_in_r²SCAN+rVV10": {"supercell_vectors_Å": [[-4.338, -8.677, -6.129], [4.338, -8.677, 6.129], [-8.677, 4.338, 6.129]], "the_16_nearest_atoms_from_the_guest_by_charge_Å": {"+1": [["Al", 2.21, 0.0, 1.6], ["Al", -2.21, 0.01, 1.59], ["Ga", 0.0, -2.27, -1.58], ["Ga", 0.0, 2.28, -1.58], ["Sb", 2.19, -2.15, -3.04], ["Sb", -2.2, -2.15, -3.04], ["Sb", -2.19, 2.16, -3.04], ["Sb", 2.19, 2.17, -3.04], ["Sb", 4.33, 0.0, 0.0], ["Sb", -4.33, 0.01, 0.0], ["Sb", -2.15, -2.17, 3.1], ["Sb", -0.01, -4.36, 0.04], ["Sb", 0.0, 4.36, 0.04], ["Sb", -2.15, 2.19, 3.1], ["Sb", 2.15, -2.18, 3.1], ["Sb", 2.16, 2.18, 3.1]]}}}, "notes": {"on all the methods": ["Charges from +1 to −1 were calculated, in a supercell of 48 atoms whose images lie 11.5 Å apart. There, at one mean-value k-point, away from Γ, VASP relaxed 23 defect structures with PBEsol, and then, with r²SCAN+rVV10, the best at each charge that the defect held. A relaxation stops, often at its first step in the second functional, once it is predicted to gain under 4 meV more in the first or 8 meV in the second (16 after its first step), and that gain is counted. One that runs out of steps may have up to 50 meV left. The size correction (after Kumagai and Oba) uses a static permittivity of 13.6. Of the structures in PBEsol, 8 began from random distortions, at charges of +1 and 0. Where PBEsol left other forms near the best there, the lowest few were relaxed in r²SCAN+rVV10 too. Last, two in PBEsol began from the best structure of a nearby charge. That stage found no clearly lower state that is counted.", "Only the nearest neighbours are listed, so longer bonds may be left out.", "Every value leaves out spin–orbit coupling, which in r²SCAN+rVV10 narrows the host's gap by 0.21 eV (28%).", "The host was relaxed with its symmetry kept. On a coarser k-mesh that both codes took, VASP's gap with the supercell's PAW files differs from our DFT code's in HSE06 by +0.032 eV (+2.9%), and in DD-RSH-CAM by +0.132 eV (+11.2%). The conduction-band bottom is set by our DFT code's gap, so depths below it from VASP's cells would change by as much against VASP's own.", "DD-RSH-CAM's share of exact exchange comes from the electronic permittivity in r²SCAN, and wasn't made self-consistent. Fitted to the screening in the random-phase approximation on r²SCAN's bands, its inverse range is 1.15 Å⁻¹.", "The search can still miss a lower structure. In 91 settled defects of a random sample, twelve further random starting structures at each charge that they held lowered the least energy at some Fermi level by over 0.1 eV in 11, in r²SCAN's first supercell. The median of those falls was 0.4 eV (17% of the gap), and the largest 1.9 eV. Counting unstable charges too, 27 of 424 states fell by over 0.1 eV. This record's values include no such further random structures.", "To scale any error here, 0.1 eV is 9.1% of this crystal's gap in HSE06. The tests and other runs of ours that the methods' notes cite mostly used earlier builds of the programs."], "on r²SCAN+rVV10": ["Aligned by the mean electrostatic potential, HSE06's valence-band top lies 0.23 eV below r²SCAN+rVV10's, and its conduction-band bottom 0.13 eV above r²SCAN+rVV10's, whose gap is 0.73 eV with the supercell's settings. Unless it is said below, a deep level stays put while those edges move, so its depth changes by that edge's shift.", "With r²SCAN+rVV10, VASP also relaxed the states that are stable or nearly so in a larger supercell, of 96 atoms whose images lie 15.0 Å apart, and corrected them likewise. That changed their energies by +0.02 eV at +1. In that cell they and the perfect crystal were last relaxed with four k-points in place of one, which by itself changed their energies by up to 0.01 eV. The results include those changes, while the structures are the first cell's. Any other charge takes the change of the nearest one that was repeated. Counting from the valence-band top, the first cell alone gave (+1/0) shallow, about 0.01 eV from the conduction-band bottom by a hydrogen-like model.", "The level (+1/0) is shallow: no deeper state of its electron was found by a search that began in PBEsol, and a hydrogen-like model with a calculated band mass of 0.14 free-electron masses binds it by roughly 0.01 eV.", "At a charge of +1, it has 2 Al at 2.72 Å and 2 Ga at 2.77 Å, where Sb had 2 Ga at 2.65 Å and 2 Al at 2.66 Å.", "These energies put the crystal 4 meV per atom above its competing phases of other formulas, which is within the functional's error, so it is taken as level with them, which narrows the chemical potentials' range or fixes them.", "With the Fermi level at the valence-band top, the formation energy is 2.83 eV at a charge of −1. By these runs that charge is never stable, and in a larger cell the defect may not keep it.", "With the Fermi level less than 0.23 eV above the valence-band top its energy is below zero, so it would form until it had pushed the Fermi level back.", "The chemical potentials rest on energies at 0 K in r²SCAN+rVV10, by our DFT code, of the elements, the host and any competing phases, each relaxed within its symmetry and searched for lower magnetic states in small cells. Those phases were picked from lists of known and predicted crystals by earlier calculations and learned potentials' estimates, so one may have been missed. Unmeasured cells that seem to be only the host with a little of the guest weren't counted."], "on HSE06": ["Our DFT code then relaxed the perfect cell and three of the defect's structures in HSE06, on the same lattice but without dispersion forces. The perfect cell's atoms moved by up to 0.01 Å, which gained 0.00 eV, and the defect's structures were given the same moves beforehand. The valence-band top and the gap of 1.09 eV are HSE06's by our DFT code for the crystal's own cell, whose atoms were relaxed likewise, but on a k-mesh and with its symmetry kept. That hardly changed the gap.", "At each structure's end our DFT code searched for a lower electronic state, with the net spin free. The atoms were held in that search, so it can miss a state that is lower only once they have moved. For the states that count it found none more than 0.03 eV lower.", "With r²SCAN+rVV10, VASP also relaxed the states that are stable or nearly so in a larger supercell, of 96 atoms whose images lie 15.0 Å apart, and corrected them likewise. That changed their energies by +0.02 eV at +1. In that cell they and the perfect crystal were last relaxed with four k-points in place of one, which by itself changed their energies by up to 0.01 eV. HSE06 wasn't run in that cell, and its energies at those charges are given the same changes. Any other charge takes the change of the nearest one that was repeated.", "As the Fermi level rises through the gap, the defect's charge goes from +1 to 0. (+1/0) is shallow: no deeper state of its electron was found, and a hydrogen-like model with a calculated band mass of 0.14 free-electron masses binds it by roughly 0.01 eV. No negative state was found to be stable in the gap (though the crossing (+1/−1) lies only 0.45 eV inside the conduction band).", "Counting from the valence-band top, the study from r²SCAN+rVV10's energies, in the same gap, has (+1/0) shallow, about 0.01 eV from the conduction-band bottom by a hydrogen-like model.", "At a charge of +1, it has 2 Al at 2.72 Å and 2 Ga at 2.78 Å, where Sb had 2 Ga at 2.65 Å and 2 Al at 2.66 Å.", "The defect's own relaxation in HSE06 gained 0.00 eV at +1, 0.00 eV at 0 and 0.01 eV at −1.", "A shallow level's depth isn't the hybrid's own, since the model takes the mass and permittivity that the study in r²SCAN used."], "on DD-RSH-CAM": ["Our DFT code then relaxed the perfect cell and three of the defect's structures in DD-RSH-CAM, on the same lattice but without dispersion forces. The perfect cell's atoms moved by up to 0.02 Å, which gained 0.02 eV, and the defect's structures were given the same moves beforehand. The valence-band top and the gap of 1.16 eV are DD-RSH-CAM's by our DFT code for the crystal's own cell, whose atoms were relaxed likewise, but on a k-mesh and with its symmetry kept. That narrowed the gap by 0.01 eV. DD-RSH-CAM's share of exact exchange falls from 100% at short range to 8% at long range, which is the inverse of the crystal's electronic permittivity, and is half way between at 0.4 Å.", "At each structure's end our DFT code searched for a lower electronic state, with the net spin free. The atoms were held in that search, so it can miss a state that is lower only once they have moved. For the states that count it found none more than 0.03 eV lower.", "With r²SCAN+rVV10, VASP also relaxed the states that are stable or nearly so in a larger supercell, of 96 atoms whose images lie 15.0 Å apart, and corrected them likewise. That changed their energies by +0.02 eV at +1. In that cell they and the perfect crystal were last relaxed with four k-points in place of one, which by itself changed their energies by up to 0.01 eV. DD-RSH-CAM wasn't run in that cell, and its energies at those charges are given the same changes. Any other charge takes the change of the nearest one that was repeated.", "As the Fermi level rises through the gap, the defect's charge goes from +1 to 0. (+1/0) is shallow: no deeper state of its electron was found, and a hydrogen-like model with a calculated band mass of 0.14 free-electron masses binds it by roughly 0.01 eV. No negative state was found to be stable in the gap (though the crossing (+1/−1) lies only 0.38 eV inside the conduction band).", "Counting from the valence-band top, the study from r²SCAN+rVV10's energies, in HSE06's gap of 1.1 eV, has (+1/0) shallow, about 0.01 eV from the conduction-band bottom by a hydrogen-like model.", "At a charge of +1, it has 2 Al at 2.72 Å and 2 Ga at 2.78 Å, where Sb had 2 Al at 2.65 Å and 2 Ga at 2.66 Å.", "At a charge of −1 it can rearrange, but the best such structure that was found misses being stable by 0.78 eV where it comes nearest: it has 2 Al at 2.64 Å and 2 Ga at 2.69 to 3.07 Å, where Sb had 2 Al at 2.65 Å and 2 Ga at 2.66 Å, and lies 0.9 Å off the site.", "The defect's own relaxation in DD-RSH-CAM gained 0.00 eV at +1, 0.00 eV at 0 and 0.01 eV at −1.", "A shallow level's depth isn't the hybrid's own, since the model takes the mass and permittivity that the study in r²SCAN used."]}, "run_times": ["HSE06 single point, with a search for lower states, in our DFT code (48 atoms): 128 s on 8 vCPUs (AMD EPYC).", "HSE06 relaxation, with a search for lower states, in our DFT code, 4 runs (48 atoms): 73 to 525 s each on 8 vCPUs (AMD EPYC, Intel Xeon).", "HSE06 band edges of the host in our DFT code (4 atoms): 7 s on 16 vCPUs (AMD EPYC).", "HSE06 relaxation of the host's own cell in our DFT code (4 atoms): 20 s on 8 vCPUs (Intel Xeon).", "HSE06 band edges of the host in our DFT code (4 atoms): 28 s on 8 vCPUs (Intel Xeon).", "DD-RSH-CAM single point, with a search for lower states, in our DFT code (48 atoms): 149 s on 8 vCPUs (AMD EPYC).", "DD-RSH-CAM relaxation, with a search for lower states, in our DFT code, 4 runs (48 atoms): 109 to 728 s each on 8 vCPUs (AMD EPYC, Intel Xeon).", "DD-RSH-CAM band edges of the host in our DFT code (4 atoms): 7 s on 16 vCPUs (AMD EPYC).", "DD-RSH-CAM relaxation of the host's own cell in our DFT code (4 atoms): 11 s on 8 vCPUs (AMD EPYC).", "DD-RSH-CAM band edges of the host in our DFT code (4 atoms): 43 s on 8 vCPUs (Intel Xeon).", "HSE06 single point of a reference in our DFT code, 2 runs (2 to 3 atoms): 18 to 22 s each on 8 vCPUs (AMD EPYC).", "r²SCAN+rVV10 single point, with a search for lower states, in our DFT code, 2 runs (48 atoms): 51 to 54 s each on 8 vCPUs (AMD EPYC, Intel Xeon).", "r²SCAN+rVV10 single point of a reference in our DFT code, 2 runs (2 to 3 atoms): 5 to 9 s each on 8 vCPUs (Intel Xeon)."]}